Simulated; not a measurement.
{"formula": "SrPd4O8", "space_group": "R-3m", "property": "lattice thermal conductivity", "of": {"temperature_K": 300}, "method": {"name": "the phonons' Boltzmann equation with three-phonon, four-phonon and isotope scattering but none by spins, and wave-like tunnelling between branches, on forces from r²SCAN", "program": "The DFT code, phono3py 4.13 and FourPhonon 1.3, with our own scripts for the force constants", "known_error": "In our test of r²SCAN near 300 K on 44 crystals that are bonded in three dimensions, it lay typically 13% above single crystals' measured values and 50% above polycrystals', and one in ten was off by a factor of 2. None of those was a metal or a magnet, or held hydrogen."}, "notes": ["The crystal is taken as perfectly ordered, and any mixing of its elements on one kind of site, as in a solid solution, would usually lower the conductivity, and greatly if their masses differ widely.", "The conductivity is a mean over directions, for the perfect lattice as it is at 0 K, whether or not that survives to this temperature.", "The force constants were fitted to the forces in 42 randomly displaced supercells, without the long-range forces of Born charges, for which the crystal's gap in r²SCAN is too narrow.", "The strongest bonds set the cubic forces' share, which says little of a loosely held atom.", "The carriers' medians are weighted by the heat that each mode carries, and that of the free path needn't be the product of the other two. These medians follow whichever modes still carry the heat, so more scattering can raise them.", "The carriers' speed along a direction is only its part that way, and the figures that name no direction are of the mean.", "Branches are counted from the lowest at each wavevector.", "The phonons' mesh has 729 wavevectors, and a listed mode's share of the heat is that of all its equivalent wavevectors together. The modes nearest Γ also stand for the longer waves that the mesh misses, so their shares, and those of the lowest frequencies, depend on the mesh.", "Tunnelling between branches is in the conductivity, and is left out of the shares of the heat and of the medians.", "An element's sites are numbered in the order in which the structure lists them.", "The heat capacity and the diffusivity too are the vibrations' alone.", "Wavevectors q are in the reciprocal axes of the conventional cell.", "The remaining notes are on the crystal's structure and ground state.", "r²SCAN can choose the wrong magnetic order, or give one to a crystal that really has none."], "caution": "The crystal's structure or ground state is in some doubt; see the notes after the results.", "structure": {"cell": {"a": 6.192, "c": 17.914}, "sites": [["Sr", "3a", 0, 0, 0], ["Pd", "3b", 0, 0, 0.5], ["Pd", "9d", 0.5, 0, 0.5], ["O", "6c", 0, 0, 0.2213], ["O", "18h", 0.1535, 0.8465, 0.108]], "relaxed_in": "r²SCAN", "starting_structure": "a calculated one from the Alexandria database"}, "values": {"conductivity_W_per_m_K": 8.9, "conductivity_by_axis_W_per_m_K": {"a": 11, "b": 11, "c": 3.9}, "isotopically_pure_conductivity_W_per_m_K": 9.0, "conductivity_in_100_nm_grains_W_per_m_K": 6.4, "conductivity_by_axis_within_one_100_nm_grain_W_per_m_K": {"a": 8.5, "b": 8.5, "c": 2.3}, "frequency_below_which_heat_is_carried_in_100_nm_grains_cm-1": {"50%": 107, "90%": 277}, "percent_of_heat_by_the_lowest_three_branches_in_100_nm_grains": 45, "lattice_thermal_diffusivity_mm2_per_s": 4.2, "isochoric_heat_capacity_MJ_per_m3_K": 2.09, "heat_carriers": {"median_free_path_nm": 25, "median_speed_km_per_s": 2.7, "median_lifetime_ps": 9.1, "percent_of_heat_capacity_that_carries_half_the_heat": 3.3}, "heat_carriers_along_the_best_direction": {"median_speed_km_per_s": 2.2, "median_lifetime_ps": 7.9, "percent_of_heat_capacity_that_carries_half_the_heat": 2.4}, "heat_carriers_along_the_worst_direction": {"median_speed_km_per_s": 1.8, "median_lifetime_ps": 21, "percent_of_heat_capacity_that_carries_half_the_heat": 0.37}, "frequency_below_which_heat_is_carried_cm-1": {"50%": 79, "90%": 252}, "percent_of_heat_by_frequency_cm-1": {"0 to 50": 31, "50 to 100": 27, "100 to 150": 18, "150 to 200": 7, "200 to 250": 5, "250 to 300": 5, "300 to 350": 1, "350 to 400": 0, "400 to 450": 1, "over 450": 5}, "percent_of_heat_by_branch": {"1": 16, "2": 18, "3": 22, "4": 5, "5": 7, "6": 2, "7 to 39": 30}, "modes_that_carry_the_most_heat": [{"branch": 3, "at": "q = (1/9, 0, 0)", "equivalent_wavevectors": 6, "frequency_cm-1": 40, "speed_km_per_s": 5.7, "lifetime_ps": 32, "percent_of_heat": 3.8}, {"branch": 3, "at": "q = (1/9, 0, 1/3)", "equivalent_wavevectors": 6, "frequency_cm-1": 44, "speed_km_per_s": 5.2, "lifetime_ps": 38, "percent_of_heat": 3.2}, {"branch": 2, "at": "q = (1/9, 0, 0)", "equivalent_wavevectors": 6, "frequency_cm-1": 21, "speed_km_per_s": 3.1, "lifetime_ps": 53, "percent_of_heat": 1.9}, {"branch": 2, "at": "q = (0, 1/9, 1/3)", "equivalent_wavevectors": 6, "frequency_cm-1": 26, "speed_km_per_s": 3.0, "lifetime_ps": 63, "percent_of_heat": 1.7}, {"branch": 1, "at": "q = (0, 1/9, 1/3)", "equivalent_wavevectors": 6, "frequency_cm-1": 24, "speed_km_per_s": 2.9, "lifetime_ps": 66, "percent_of_heat": 1.7}, {"branch": 3, "at": "q = (0, 1/9, 1/3)", "equivalent_wavevectors": 6, "frequency_cm-1": 45, "speed_km_per_s": 5.2, "lifetime_ps": 18, "percent_of_heat": 1.6}, {"branch": 3, "at": "q = (0, 0, 1/3)", "equivalent_wavevectors": 2, "frequency_cm-1": 26, "speed_km_per_s": 4.1, "lifetime_ps": 73, "percent_of_heat": 1.5}, {"branch": 2, "at": "q = (1/9, 0, 1/3)", "equivalent_wavevectors": 6, "frequency_cm-1": 26, "speed_km_per_s": 3.0, "lifetime_ps": 47, "percent_of_heat": 1.3}], "heat_capacity_weighted_anharmonic_linewidth_percent_of_frequency": 1.4, "cubic_forces_at_classical_thermal_displacements_percent_of_harmonic": 16, "four_phonon_percent_of_heat_carrying_phonons_scattering": 4, "tunnelling_percent_of_conductivity": 4}, "ground_state": {"method": "r²SCAN", "program": "dft", "energy_above_hull_meV_per_atom": 70, "magnetic_order": "antiferromagnetic"}, "notes_on_the_results": {"notes": ["The forces are those of the antiferromagnetic state that was calculated, at 0 K. Its spins then have less symmetry than the crystal, so the fit averages the force constants over their domains, and misses the harmonic forces by 4.8%. Heat that the spins carry is left out, and so is their scattering of phonons. That scattering would lower the lattice's part, above all where the spins are disordered. In our test at 300 K, MnF₂, MnO and MnTe, and NiO and Fe₂O₃ with a U, came out at 0.7 to 1.4 times their measured conductivities, but Cr₂O₃ at 3.4 times.", "The conductivity would be 5% higher without four-phonon scattering, and 2% lower in the relaxation-time approximation.", "Our own correction for the longest sound waves, which phono3py's mesh samples poorly, gives 8% of the conductivity.", "The grains' walls are taken to scatter every phonon. The conductivity in grains includes 0.34 W/(m K) of tunnelling, which was calculated again with the walls' scattering added to the modes' widths. The values by axis within one grain include tunnelling.", "Tunnelling isn't calculated again for the mean values without four-phonon scattering and with one isotope of each element, but is held at 0.34 W/(m K).", "By the fitted force constants, the lowest optical mode at Γ is 92 cm⁻¹, moving the atoms mostly perpendicular to c, with 79% of its kinetic energy on Sr and 16% on Pd (16% on Pd2); and the lowest mode of the waves that double the cell, at q = (0, 0, 3/2), is 38 cm⁻¹, moving the atoms mostly perpendicular to c, with 78% of its kinetic energy on Pd (61% on Pd2 and 17% on Pd1) and 22% on O (15% on O2). Under 40 cm⁻¹ the fit can be off by tens of cm⁻¹, and can hide a weak instability. A mode can be low because its atoms are heavy, so these shares needn't show which atom is held most loosely.", "A separate calculation of its harmonic spectrum, by frozen waves, found no imaginary mode at its own wavevectors.", "The remaining notes are on the crystal's structure and ground state.", "Without a U, the gap in r²SCAN of a compound with moments on an open d shell can be several times too narrow."]}, "run_times": {"this_property": ["Drawing of randomly displaced supercells: 1 s on 4 vCPUs (AMD EPYC).", "r²SCAN single point, 50 runs (spin-polarised): from 59 s (78 atoms, 16 k-points) to 34 min (130 atoms, 40 k-points) on 16 vCPUs, summing to 6.1 h.", "phono3py and FourPhonon, phonon Boltzmann transport with three-phonon scattering and randomly sampled four-phonon processes, after a fit of force constants to given forces (13 atoms, 729 three-phonon q-points): 5.0 min on 16 vCPUs (Intel Xeon).", "Together these used 99 vCPU-hours."]}}